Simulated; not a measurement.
{"formula": "Rb3AgMn2Br9", "space_group": "P-3m1", "property": "magnetic ordering temperature, exchange couplings and magnons", "method": {"name": "r²SCAN linear response, with a classical Monte Carlo", "program": "The DFT code and UppASD 6.0.2"}, "notes": ["The spins are turned slightly, with all the electrons free to relax, and the energy is mapped on E = −Σ J e·e over pairs of unit vectors, so a positive J favours parallel spins.", "The response leaves out the U with which the crystal was relaxed.", "The Curie–Weiss temperature is much rougher than an ordering temperature, and can have the wrong sign where couplings compete.", "A coupling's neighbours are the number of such pairs that an atom of its first site has, on average.", "The remaining notes are on the crystal's structure and ground state.", "r²SCAN+U+rVV10 can choose the wrong magnetic order, or give one to a crystal that really has none."], "caution": "Some of these results are doubtful; see the notes after them.", "values": {"curie_temperature_K": 328, "mean_field_temperature_K": 409, "curie_weiss_temperature_K": 409, "model_keeps_the_order": true, "magnon_bandwidth_meV": 69, "spin_wave_stiffness_meV_Å2": 384, "exchange_stiffness_pJ_per_m": 3.1, "mean_spins_with_what_they_induce_μB": {"Mn": 4.5}, "chief_couplings": [{"pair": "Mn–Mn", "distance_Å": 5.33, "neighbours": 3, "J_meV": 14.0}, {"pair": "Mn–Mn", "distance_Å": 7.51, "neighbours": 3, "J_meV": 7.7}, {"pair": "Mn–Mn", "distance_Å": 7.51, "neighbours": 6, "J_meV": 4.6}, {"pair": "Mn–Mn", "distance_Å": 10.62, "neighbours": 3, "J_meV": 5.2}, {"pair": "Mn–Mn", "distance_Å": 11.89, "neighbours": 6, "J_meV": -0.5}, {"pair": "Mn–Mn", "distance_Å": 11.89, "neighbours": 12, "J_meV": 0.0}]}, "structure": {"cell": {"a": 7.515, "c": 9.222}, "sites": [["Rb", "1a", 0, 0, 0], ["Rb", "2d", "1/3", "2/3", 0.3386], ["Ag", "1b", 0, 0, 0.5], ["Mn", "2d", "1/3", "2/3", 0.8323], ["Br", "3e", 0.5, 0, 0], ["Br", "6i", 0.1698, 0.8302, 0.6726]], "relaxed_in": "r²SCAN+U+rVV10 (U = 1.7 eV on Mn)", "starting_structure": "a calculated one from the Alexandria database"}, "ground_state": {"method": "r²SCAN+U+rVV10", "program": "dft", "energy_above_hull_meV_per_atom": 18, "magnetic_order": "ferromagnetic"}, "notes_on_the_results": {"notes": ["An oxide or a halide without a gap is often a false metal, whose couplings can be far from the real crystal's.", "In this calculation it is a metal.", "All of one atom's couplings add up to: Mn +106 meV. The model fades them out between 12 and 24 Å, and each sum is of the faded ones, though the chief couplings are given whole.", "In the model this order is stable against every small turn, so no spiral, canting or other order lies lower.", "The magnons are from linear spin-wave theory without anisotropy. The higher magnons would be broadened by the electrons' spin flips.", "The response is on a k-mesh of 288 points, with a smearing of 0.1 eV.", "A metal's distant couplings converge slowly. In our test on 142 metals of up to 16 atoms, by the force theorem, a k-mesh 1.5 times as fine, with the couplings faded out by 36 Å, changed the mean-field temperature by a median 1%. It changed those stiffnesses and magnon speeds that we would give as values by a median 3%, and one in ten by over 14%, and it reversed the order's stability against small turns in 9 of the metals.", "The remaining notes are on the crystal's structure and ground state.", "The Mn ions lie on a symmetry axis and, by a rough count from the net moment, may have their d level partly filled, and no run started from a Jahn–Teller distortion that alternates from ion to ion. So r²SCAN+U+rVV10 could have missed a gap that needs such a distortion, or an order of the orbitals or charges.", "The ground state's Fermi level lies about 0.6 eV below a gap of about 1.8 eV, with 1 hole between them for every 15 atoms.", "The crystal comes out as a metal with its U, which suits insulators: a U favours moments, and an order of charges or orbitals that would open a gap can be missed."]}, "run_times": {"this_property": ["r²SCAN single point (15 atoms, 36 k-points, spin-polarised, light settings): 32 s on 4 vCPUs (Intel Xeon).", "r²SCAN single point with exchange couplings (15 atoms, 288 k-points, spin-polarised): 8.9 min on 8 vCPUs (Intel Xeon).", "UppASD, classical Heisenberg Monte Carlo temperature scan with the model's ground state and spin waves (2 spins and 262 couplings per cell, supercells of some thousands of spins): 2.0 min on 2 vCPUs (AMD EPYC).", "Together these used 77 vCPU-minutes."]}}